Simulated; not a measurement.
{"formula": "Ni3Cu", "space_group": "Pm-3m", "property": "optical response and colour of a metal", "method": {"name": "r²SCAN", "program": "dft", "known_error": "In our tests on 21 metals, its reflectance near 633 nm missed the measured one by 4 percentage points in the median, but by 19 to 28 in copper, TiN and AuAl₂, and in an earlier test by 38 in VN."}, "notes": ["The spectrum is that of independent particles, without local fields or spin–orbit coupling. The free electrons' damping isn't calculated, but taken as 0.1 eV. The transitions between bands are smeared by 0.1 eV, and their lifetimes, which would smooth peaks and dips, are left out.", "A reflectance is a flat surface's at normal incidence, and the colour is that of its mirror reflection in daylight. They and ε are means over polarisations. The film is free-standing and has that mean ε, and the sunlight is AM1.5G. The sphere is far smaller than the wavelength, and a value for a range is a mean over photon energy.", "r²SCAN puts the filled d bands of Cu too high, so any transitions from them begin too low, in a true metal by some tenths of an eV. These are the figures of the magnetic order that is given, and can change much with that order. The plasma energy and colour can be far off if the moments are false.", "The lowest plasmon is taken as the first energy at which ε₁ rises through zero with an ε₂ under 2, or under 5 if that zero is sharp.", "The remaining notes are on the crystal's structure and ground state.", "r²SCAN can give a metal moments that are too large, or that the real one lacks, and can choose the wrong order."], "caution": "The crystal's structure or ground state is in some doubt; see the notes after the results.", "values": {"unscreened_plasma_energy_of_free_electrons_eV": 6.53, "lowest_plasmon_eV": null, "interband_onset_eV": null, "reflectance_percent": {"450 nm": 60, "550 nm": 64, "633 nm": 68, "650 nm": 69}, "permittivity_at_633_nm": {"ε1": -12, "ε2": 16}, "interband_ε2": {"0.5 eV": 65, "0.75 eV": 56, "1 eV": 35, "1.25 eV": 26, "1.5 eV": 21, "2 eV": 15, "3 eV": 10, "5 eV": 4.6}, "plasmonic_quality_−ε1/ε2_at_633_nm": 0.75, "colour_CIELAB": {"L*": 84, "a*": 2, "b*": 4, "C*": 4}, "sunlight_absorbed_by_an_opaque_piece_percent": 28, "daylight_through_a_10_nm_film_percent": 27, "absorption_of_a_small_sphere_in_water_um2_per_um3": {"400 to 700 nm": 18, "700 to 1350 nm": 3.5}, "mean_interband_ε2_from_800_to_2500_nm": 40}, "structure": {"cell": {"a": 3.497}, "sites": [["Ni", "3c", 0, 0.5, 0.5], ["Cu", "1a", 0, 0, 0]], "relaxed_in": "r²SCAN", "starting_structure": "an ordered model of a disordered alloy, made by putting other elements into a structure from the Materials Project or the Crystallography Open Database and relaxing it with the learned potential PET-OMat"}, "ground_state": {"method": "r²SCAN", "program": "dft", "energy_above_hull_meV_per_atom": 54, "magnetic_order": "ferromagnetic"}, "notes_on_the_results": {"notes": ["The mean ε₁ first rises through zero at 4.88 eV, but with an ε₂ of 4.2 that is too damped to count as a plasmon. With such a loss a zero counts only if its width is under a fifth of its energy, and this one's width is 1.00 eV. The mean ε has no plasmon up to 24 eV.", "Up to 8 eV, the mean ε₂ of the transitions between bands has a local peak of 8.9 at 5.6 eV. It is already over 1 at 0.3 eV, the lowest energy that is looked at, so no onset is given.", "Between 0.5 and 5 eV, a small sphere of it in water absorbs with its most prominent peak at 4.56 eV, where its cross-section for each volume is 90 μm² per μm³ and ε is −1.7 + 4.7i. The sphere's plasmon needs ε₁ near −3.5 and a small ε₂.", "The remaining notes are on the crystal's structure and ground state.", "Another structure of this formula, one from Alexandria in space group R-3m, lies 28 meV per atom below the crystal."]}, "run_times": {"this_property": ["r²SCAN single point with independent-particle optics (4 atoms, 5,324 k-points, 30 empty bands, spin-polarised): 4.0 min on 4 vCPUs (AMD EPYC)."]}}